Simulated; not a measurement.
{"formula": "Y2Pd3Ag2", "space_group": "C2/m", "property": "plasma frequency and Fermi velocity", "method": {"name": "r²SCAN", "program": "The DFT code and BoltzTraP2 26.3.1", "known_error": "In our tests on 28 metals, its plasma frequencies missed the measured ones by 13% in the median and were mostly too high, most of all in the magnets Fe and FeSn, at 1.7 and 2.6 times the measured."}, "notes": ["BoltzTraP2 interpolated the bands from 1107 irreducible k-points. The sums over the Fermi surface are at 300 K, without spin–orbit coupling. The plasma frequency is Drude's, unscreened. All electrons are taken to have one mean free path λ, which isn't calculated. Correlations that make electrons heavier are left out."], "structure": {"cell": {"a": 9.6, "b": 4.272, "c": 7.046, "beta": 107.73}, "sites": [["Y", "4i", 0.3718, 0, 0.2147], ["Pd", "2a", 0, 0, 0], ["Pd", "4i", 0.3352, 0, 0.7981], ["Ag", "4i", 0.123, 0, 0.4321]], "relaxed_in": "r²SCAN", "starting_structure": "a calculated one from the Alexandria database"}, "values": {"plasma_frequency_eV": 4.46, "rms_fermi_velocity_1e5_m_per_s": 5.63, "resistivity_times_mean_free_path_1e-16_ohm_m2": 14.8, "lowest_plasma_frequency_eV": 3.91, "highest_plasma_frequency_eV": 5.05, "resistivity_times_mean_free_path_along_best_axis_1e-16_ohm_m2": 11.8, "resistivity_times_mean_free_path_along_worst_axis_1e-16_ohm_m2": 20.2}, "ground_state": {"method": "r²SCAN", "program": "dft", "energy_above_hull_meV_per_atom": 59, "magnetic_order": "none"}, "notes_on_the_results": {"notes": ["The plasma frequency is 5.05 eV at 21° from [101], 4.34 along b and 3.91 at 3° from [10−1], with a root mean square of 4.46. On their own k-mesh, these sums have 0.47 states per eV and atom at the Fermi level.", "The resistivity times λ is 11.8 × 10⁻¹⁶ Ω m² at 20° from [101], 14.7 along b and 20.2 along [10−1], with a harmonic mean of 14.8."]}, "run_times": {"this_property": ["r²SCAN single point with band energies, 5 runs (7 atoms, 384 k-points): from 13 s (bands at 320 k-points) to 27 s (bands at 1,107 k-points) on 16 vCPUs (Intel Xeon), summing to 97 s.", "BoltzTraP2, band interpolation and Boltzmann transport, 3 runs (7 atoms, 4 bands): from 4 s (164 irreducible k-points) to 6 s (1,107 irreducible k-points) on 4 vCPUs (AMD EPYC), summing to 14 s.", "Together these used 27 vCPU-minutes."]}}